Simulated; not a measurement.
{"formula": "LaBr3", "space_group": "P6_3/m", "property": "the band gap in the modified Becke–Johnson potential, a semilocal stand-in for a hybrid", "method": {"name": "the mBJ potential, starting from the crystal as relaxed in r²SCAN+rVV10", "program": "VASP 6.6.1", "in_general": "Tran and Blaha's potential (2009) is made for gaps. It is self-consistent on the ground state's structure and magnetic order, without spin–orbit coupling. In our tests against measured gaps, it erred by 0.2 eV without bias for 29 common s–p semiconductors, where r²SCAN was 0.55 too low. mBJ averaged 0.7 too low for wide-gap insulators, 0.4 for empty d shells and 1.3 for copper(I). Open d shells can be far off. VASP gives the potential and its levels, and our own scripts find the band edges."}, "structure": {"cell": {"a": 7.964, "c": 4.509}, "sites": [["La", "2c", "1/3", "2/3", 0.25], ["Br", "6h", 0.3841, 0.086, 0.25]], "relaxed_in": "r²SCAN+rVV10", "starting_structure": "a measured one from the Crystallography Open Database"}, "values": {"band_gap_in_mBJ_in_eV": null, "excess_of_the_least_direct_gap_over_the_band_gap_in_mBJ_in_eV": null}, "notes_on_the_results": {"notes": ["Band gap in mBJ, by VASP, on the structure that r²SCAN+rVV10 gave: not settled, since the electrons did not reach self-consistency. VASP's last run ended with a residual of 30.9 in the density, where under 0.02 is needed."]}, "run_times": {"this_calculation": ["VASP, mBJ ground state and band-edge search, with its SCF unconverged (8 atoms, 45 k-points): 12 min on 16 vCPUs (AMD EPYC)."]}}